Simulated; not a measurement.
{"formula": "Ba3Ga2Si2", "space_group": "Immm", "property": "orbital make-up of the electronic states", "method": {"name": "r²SCAN, with Löwdin's projections of the states", "program": "our DFT code", "known_error": "In our tests on 61 crystals, our DFT code and VASP agreed within 0.05 eV on a centre and 1 point on a share nine times in ten, but another choice of orbitals often changes a share by 10 to 60% of itself, and typically moves a centre by 0.1 eV, or by 0.3 for an early metal's d and 0.7 for a metal's p."}, "notes": ["Our DFT code projects the states on free atoms' orbitals, made orthogonal by Löwdin's method, and our own script averages over energy, so counts and shares are approximate.", "A shell's centre is the mean energy of the middle 80% of its filled states, over all its element's atoms, and its marks are the means around their 10% and 90% points. Its count includes its share of the bonds, so a formally empty shell has one too.", "Energies are from the Fermi level, and states are counted down to −17 eV. A shell may have gaps between its marks, so its centre is a mean and needn't be a level. Weight in a distant band can pull a mark far out, and the centre too.", "Densities of states are of both spins, and are converged to about 5%, except beside narrow peaks and in dips. Those at the Fermi level are averaged over about 0.1 eV, so beside a steep edge they take in its tail.", "The rest of the states lies in shells that aren't named, such as most elements' outer s, or in no orbital, as between the atoms. Most metals' empty p shells aren't projected on, so their neighbours' counts and shares take in part of that weight.", "The empty d shell of Ba is projected on for the shares, and not for the counts.", "The d shell of Ba is wide enough to take in part of the neighbours' states, so its weight at the Fermi level can be too high.", "These states are calculated without spin–orbit coupling, which would split Ba 5p."], "values": {"filled_shells": {"Ba 5p": {"electrons_per_atom": 6.0, "centre_eV": -13.91, "lower_mark_eV": -14.3, "upper_mark_eV": -13.3}, "Ga 4s": {"electrons_per_atom": 1.2, "centre_eV": -6.6, "lower_mark_eV": -8.9, "upper_mark_eV": -3.3}, "Ga 4p": {"electrons_per_atom": 2.6, "centre_eV": -2.67, "lower_mark_eV": -8.6, "upper_mark_eV": -0.4}, "Si 3p": {"electrons_per_atom": 3.6, "centre_eV": -1.8, "lower_mark_eV": -5.2, "upper_mark_eV": -0.7}}, "states_at_the_fermi_level_per_eV_per_atom": 0.35, "mean_states_per_eV_per_atom_in_ranges_from_the_fermi_level": {"−1.5 to 0 eV": 0.62, "−0.3 to 0 eV": 0.45, "0 to 0.3 eV": 0.32, "0 to 1.5 eV": 0.55}, "shares_at_the_fermi_level_percent": {"Ba 5d": 62, "Ga 4p": 18, "Si 3p": 12, "Ga 4s": 2, "the rest": 6}, "states_at_the_fermi_level_per_eV_per_atom_of_its_element": {"Ba 5d": 0.5, "Ga 4s": 0.03, "Ga 4p": 0.22, "Si 3p": 0.15}}, "structure": {"cell": {"a": 4.266, "b": 5.085, "c": 19.754}, "sites": [["Ba", "2a", 0, 0, 0], ["Ba", "4j", 0.5, 0, 0.183], ["Ga", "4i", 0, 0, 0.4371], ["Si", "4j", 0.5, 0, 0.3685]], "relaxed_in": "r²SCAN", "starting_structure": "a calculated one, made by putting other elements into a structure from the Materials Project or the Crystallography Open Database and relaxing it with the learned potential PET-OMat"}, "ground_state": {"method": "r²SCAN", "program": "our DFT code", "energy_above_hull_meV_per_atom": 0, "magnetic_order": "none"}, "notes_on_the_results": {"notes": ["Within 1.5 eV of the Fermi level the density of states, per eV and atom and averaged over about 0.1 eV, is highest (0.97) at −1.30 eV. It stays above half of that from −2.18 to −0.63 eV, which reaches beyond those 1.5 eV. Within 1.5 eV of the Fermi level it is lowest (0.30) at +0.20 eV."]}, "run_times": {"this_property": ["Our DFT code, r²SCAN single point with density of states, 2 runs (7 atoms, 9×9×9 k-mesh, 16×16×16 k-mesh for the density of states): 57 to 61 s each on 16 vCPUs (AMD EPYC).", "Of these, the runs added for the analysis of the shells (methods run: r²SCAN) used 15 vCPU-minutes.", "Of these, the runs added for the analysis of the Fermi level (methods run: r²SCAN) used 16 vCPU-minutes.", "A calculation may also rest on runs that weren't added for it."]}}